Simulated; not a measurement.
{"formula": "La2TeO6", "space_group": "P2_12_12_1", "property": "Seebeck coefficient against doping and temperature", "of": {"carriers": "holes"}, "method": {"name": "Boltzmann equation at a constant relaxation time, on r²SCAN's bands with spin–orbit coupling", "program": "The DFT code and BoltzTraP2 26.3.1", "known_error": "In our only tests with gaps over 1 eV in r²SCAN, on three oxides and TiCoSb, whose gaps reach 2.2 eV, it fell short of all 14 measured coefficients, typically by a third. Our checks add no k-points between the lines that a note describes, so a value can occasionally be off by several times what they show, above all where many bands cross near an edge, as in a supercell."}, "notes": ["Each mass is that of one parabolic band with as many holes and the same conductivity or Seebeck coefficient.", "The values without an axis are for grains of all orientations side by side.", "While one sign of carrier conducts, the coefficient depends on how the relaxation time changes with energy, and not on its length. The second set of values has scattering in proportion to the density of states, which in doped crystals missed measurements by more, nearly always falling short, and sometimes had the wrong sign.", "Doping only moves the Fermi level in the static crystal's bands, which is crude at 10²¹ per cm³. Phonon drag and polarons are left out, and whether the crystal can be so doped or so heated isn't calculated.", "The remaining notes are on the crystal's structure and ground state.", "The gap in r²SCAN is typically 20 to 30% too narrow, by our tests."], "caution": "Some of these results are doubtful; see the notes after them.", "values": {"net_doping_per_cm3": [1e+18, 1e+19, 1e+20, 1e+21], "seebeck_coefficient_microvolt_per_K": {"300 K": [767, 569, 370, 167], "600 K": [803, 605, 406, 205], "900 K": [833, 635, 436, 237]}, "seebeck_coefficient_with_scattering_by_density_of_states_microvolt_per_K": {"300 K": [762, 564, 366, 169], "600 K": [804, 606, 407, 206], "900 K": [834, 635, 437, 238]}, "seebeck_coefficient_by_axis_microvolt_per_K": {"a": {"300 K": [764, 566, 367, 164], "600 K": [808, 609, 411, 211], "900 K": [842, 643, 445, 247]}, "b": {"300 K": [776, 578, 379, 177], "600 K": [806, 607, 408, 206], "900 K": [831, 632, 434, 234]}, "c": {"300 K": [759, 561, 362, 159], "600 K": [794, 595, 397, 195], "900 K": [823, 625, 426, 226]}}, "conductivity_over_relaxation_time_1e18_per_ohm_m_s": {"300 K": [0.0028, 0.028, 0.28, 2.6], "600 K": [0.0018, 0.018, 0.18, 1.6], "900 K": [0.0013, 0.013, 0.13, 1.2]}, "conductivity_over_relaxation_time_by_axis_1e18_per_ohm_m_s": {"a": {"300 K": [0.0033, 0.033, 0.32, 2.9], "600 K": [0.0021, 0.021, 0.21, 1.9], "900 K": [0.0016, 0.016, 0.15, 1.5]}, "b": {"300 K": [0.003, 0.03, 0.29, 2.8], "600 K": [0.002, 0.02, 0.2, 1.8], "900 K": [0.0014, 0.014, 0.14, 1.3]}, "c": {"300 K": [0.0022, 0.022, 0.22, 2.0], "600 K": [0.0013, 0.013, 0.13, 1.2], "900 K": [0.00092, 0.0092, 0.091, 0.84]}}, "fermi_level_below_the_valence_band_top_eV": {"300 K": [-0.18, -0.12, -0.06, 0.0], "600 K": [-0.41, -0.29, -0.17, -0.05], "900 K": [-0.65, -0.47, -0.29, -0.11]}, "conductivity_mass_in_electron_masses": {"300 K": [10, 10, 10, 11], "600 K": [16, 16, 16, 17], "900 K": [22, 22, 22, 23]}, "seebeck_mass_in_electron_masses": {"300 K": [8.3, 8.3, 8.2, 7.2], "600 K": [5.5, 5.5, 5.5, 5.0], "900 K": [4.6, 4.6, 4.6, 4.4]}, "highest_power_factor_over_relaxation_time_1e10_W_per_m_K2_s": {"300 K": 7.3, "600 K": 6.9, "900 K": 6.8}, "doping_at_that_power_factor_per_cm3": {"300 K": 7e+20, "600 K": 1e+21, "900 K": 1e+21}, "seebeck_coefficient_at_that_power_factor_microvolt_per_K": {"300 K": 198, "600 K": 205, "900 K": 237}, "gap_of_these_bands_eV": 3.87}, "structure": {"cell": {"a": 5.527, "b": 9.481, "c": 10.396}, "sites": [["La", "4a", 0.0266, 0.1049, 0.4555], ["La", "4a", 0.0283, 0.2179, 0.8588], ["Te", "4a", 0.0407, 0.496, 0.3603], ["O", "4a", 0.0671, 0.8535, 0.0202], ["O", "4a", 0.1678, 0.9462, 0.2788], ["O", "4a", 0.176, 0.6341, 0.2472], ["O", "4a", 0.2018, 0.6371, 0.8252], ["O", "4a", 0.2157, 0.1115, 0.064], ["O", "4a", 0.2469, 0.5843, 0.491]], "relaxed_in": "r²SCAN", "starting_structure": "a calculated one from the Materials Project"}, "ground_state": {"method": "r²SCAN", "program": "dft", "energy_above_hull_meV_per_atom": 0, "magnetic_order": "none"}, "notes_on_the_results": {"notes": ["The holes are so heavy that they may hop rather than move in bands, which the calculation assumes.", "The bands have a gap of 3.87 eV, against a gap of 3.88 eV without spin–orbit coupling. r²SCAN puts empty f bands too low and filled ones too high, so these results would be unreliable if the narrow f bands of La lay near a band edge, which this calculation doesn't tell.", "Within 0.3 eV of their top, the valence bands have maxima at a point near k = (0.26, 0.19, 0) (2 valleys, in one spin–orbit branch), at the zone-boundary point k = (0, 0.5, 0.5) (one valley, shared by 3 bands of one spin, 0.01 eV lower), at a point near k = (0.28, 0, 0) (2 valleys, in one spin–orbit branch, 0.01 eV lower), at the zone-boundary point k = (0.5, 0, 0) (one valley, 0.06 eV lower) and further off at other points. Here k is in the reciprocal axes of the conventional cell. Valleys with a barrier of under 15 meV between them count as one. Where the coupling parts the spins, a valley that is named for a point may lie beside it. Where two bands cross, the interpolation can make the crossing look like a valley.", "The sums count the calculated bands' states within 1.2 eV of the band edges, with BoltzTraP2's limit on the Fermi function's argument (fd._FD_XMAX) set to 60. For the second set, our script finds the mean squared velocity at each energy in bins of 0.005 meV, on up to eight randomly shifted k-meshes.", "BoltzTraP2 interpolated the bands from 174 k-points that symmetry leaves distinct, and misses further points near the edges by about 1 meV. The crystal's lattice planes lie up to 10.4 Å apart, so each k-point near a band edge was put on a line of 12 across the zone, at right angles to those planes. As a check, the sums were repeated with lines of half as many, and with a Fourier series that is smoother from one line to the next, each time with other random shifts. That changes the given tables of Seebeck coefficients and conductivities by 5% or less, with a coefficient's size taken as at least 86 μV/K and at most 500.", "The highest power factor is sought among the dopings of 10¹⁷ to 10²¹ per cm³ that give the coefficient the carriers' own sign, and leave the Fermi level within 0.5 eV of the gap. At 600 and 900 K it is still rising at one of those limits.", "The remaining notes are on the crystal's structure and ground state.", "Learned potentials relaxed some other structures of this formula and put them higher, and DFT didn't calculate them, so one may still be lower."]}, "run_times": {"this_property": ["r²SCAN+SOC single point with band energies, 3 runs (36 atoms, 24 k-points): from 82 s (bands at 20 k-points) to 5.0 min (bands at 68 k-points) on 16 vCPUs, summing to 8.3 min.", "r²SCAN+SOC single point with band energies (36 atoms, 24 k-points, bands at 124 k-points): 6.7 min on 16 vCPUs (Intel Xeon).", "BoltzTraP2, band interpolation and Boltzmann transport, 3 runs (36 atoms, 64 bands): from 45 s (174 irreducible k-points) to 54 s (99 irreducible k-points) on 4 vCPUs (AMD EPYC), summing to 2.5 min.", "BoltzTraP2, band interpolation and search for valleys (36 atoms, 64 bands, 56 irreducible k-points): 2 s on 4 vCPUs (Intel Xeon).", "Together these used 4.2 vCPU-hours."]}}